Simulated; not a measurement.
{"formula": "Y2Fe3Ir2B4", "space_group": "Fmmm", "property": "magnetocrystalline anisotropy and orbital moments", "method": {"name": "r²SCAN with spin–orbit coupling, in the projected form, by second variation, summed by tetrahedra, without the spins' canting", "program": "dft", "known_error": "On 20 ferromagnetic metals in our tests, given their measured structures and orders, it had the measured easy direction for 16 and the anisotropy constant within a factor of two for 10, but another order can reverse its sign. r²SCAN has no unique form for spins that can tilt. On 60 random magnets with small cells, in the DFT code but with smearing, older PAW data and coarser k-meshes, the spin–orbit part in its multicollinear form, which we trust less, differed from the projected form's by a median of 21%, and had the other sign for 6."}, "notes": ["With so heavy an element, second variation can be a third off a self-consistent result.", "The anisotropy is for 0 K, and includes the dipolar energy. We haven't tested the orbital moments against measurements.", "The remaining notes are on the crystal's structure and ground state.", "r²SCAN puts the magnetic metals Cr, Fe and Co too low in energy beside many of their compounds, so one that has been made can seem unstable, most of all where that element is among its competing phases.", "r²SCAN can give a metal moments that are too large, or that the real one lacks, and can choose the wrong order."], "caution": "The crystal's structure or ground state is in some doubt; see the notes after the results.", "values": {"anisotropy_constant_MJ_per_m3": 2.13, "anisotropy_energy_meV_per_magnetic_atom": 0.63, "easy_axis": "c", "hard_axis": "a", "direction_is_clear_of_the_k_point_error": true, "orbital_moments_μB": {"spins along c": {"Y": -0.01, "Fe1": 0.071, "Fe2": 0.085}, "spins along b": {"Y": -0.008, "Fe1": 0.056, "Fe2": 0.017}}}, "structure": {"cell": {"a": 5.371, "b": 9.623, "c": 11.099}, "sites": [["Y", "8i", 0, 0, 0.3543], ["Fe", "4a", 0, 0, 0], ["Fe", "8e", 0.25, 0.25, 0], ["Ir", "8f", 0.25, 0.25, 0.25], ["B", "16m", 0, 0.1549, 0.1271]], "relaxed_in": "r²SCAN", "starting_structure": "a calculated one from the Open Quantum Materials Database"}, "ground_state": {"method": "r²SCAN", "program": "dft", "energy_above_hull_meV_per_atom": 95, "magnetic_order": "antiferromagnetic", "kind_of_order_is_decided_in_this_method": false}, "notes_on_the_results": {"notes": ["In the calculated order, spins are parallel out to 5.51 Å, and opposed in all of the Fe2–Fe2 pairs at 5.55 Å and in all of the Fe1–Fe1 pairs at 6.17 Å. An element's sites are numbered as they come in the structure. The real crystal's pattern can be another.", "Spin–orbit coupling is added to the collinear state by second variation. In r²SCAN the spin moments within atomic spheres are Y ±0.11, Fe1 ±2.13, Fe2 ±2.29, B ±0.08 μB.", "The easiest direction is c. Spins along b cost 0.63 meV per magnetic atom more, and along a, the hardest, 0.73. The barrier between the first two is K = 2.13 MJ/m³, to within about 0.07 from the k-points and how they are summed.", "In meV per magnetic atom, the energy along b less that along c is made of +0.74 from spin–orbit coupling in second variation with smearing, −0.04 from removing the smearing and −0.06 from the dipolar fields between the atoms (without a sample's shape). Half the change in each element's spin–orbit energy is Y +0.05, Fe +0.36, Ir +0.34, B +0.00. That splits what two elements cause together equally between them, and would add up to the first part if second order were exact.", "Orbital moments are means over a site's atoms, projected on orthogonalised (Löwdin) atomic orbitals, in second variation, and positive where parallel to the atom's spin.", "The dipolar part is summed over the spin density of the run without spin–orbit coupling. It leaves out each atom's field on itself, taking an atom to be all the points that lie nearest to it.", "In its projected form, r²SCAN sees the spin density only along the direction that is being tested, so a tilt of the spins away from that direction has no exchange field. Symmetry lets the spins cant when they lie along some of these directions. The projected form leaves out the energy of that canting, which can exceed the whole anisotropy, and reverse its sign.", "The finest k-mesh has 3,888 points. The directions' energies are summed on it by tetrahedra, which have no smearing but converge more slowly with the k-mesh. The density, the spin and orbital moments and the elements' shares have a Gaussian smearing of 0.1 eV. The PAW data and the cutoff, of 627 eV, are the defaults of the DFT code.", "The remaining notes are on the crystal's structure and ground state.", "The magnetic order is undecided, since the lowest states are too close to rank with confidence."]}, "run_times": {"this_property": ["r²SCAN single point (22 atoms, 144 k-points, spin-polarised): 53 s on 8 vCPUs (Intel Xeon).", "NumPy and SciPy, dipolar sum over the spin density: 12 s on 8 vCPUs (Intel Xeon).", "r²SCAN single point with force-theorem magnetic anisotropy, continued from the converged state, 2 runs (22 atoms, 144 k-points, spin-polarised): 5.7 min (1,152-point k-mesh for the non-self-consistent bands) and 15 min (3,888-point k-mesh for the non-self-consistent bands) on 8 vCPUs (Intel Xeon).", "Together these used 2.8 vCPU-hours."]}}